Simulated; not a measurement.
{"formula": "La4Ni3Pd", "space_group": "Pmm2", "property": "Bader charges", "method": {"name": "r²SCAN, with Bader's analysis of the density", "program": "our DFT code", "known_error": "In our tests on over 100 crystals, our DFT code's and VASP's mean charges of an element differed by 0.01 e in the median, and by about 0.3 e at most, in perchlorates, where our DFT code's match a calculation with all the electrons."}, "notes": ["Sites are numbered by element in the order of the structure's list, and are given only where an element's atoms differ by 0.05 e or more.", "A Bader charge is not an oxidation state: in a salt it's usually smaller, and in an alloy it also counts how the atoms share the space.", "Our own script averages the atoms' charges, and gives any maximum of the density on a bond between two like atoms of a non-metal or metalloid to those atoms.", "Electrons between the atoms, as in an electride, count as an atom's unless the density has a maximum there."], "values": {"mean_charges_e": {"La": 1.2, "Ni": -1.14, "Pd": -1.37}, "charges_of_unlike_sites_e": {"La1": 1.28, "La2": 1.2, "La3": 1.13, "La4": 1.18}, "mean_basin_volumes_Å3": {"La": 23.9, "Ni": 21.9, "Pd": 26.4}}, "structure": {"cell": {"a": 3.894, "b": 4.492, "c": 10.72}, "sites": [["La", "1a", 0, 0, 0], ["La", "1b", 0, 0.5, 0.279], ["La", "1c", 0.5, 0, 0.4968], ["La", "1d", 0.5, 0.5, 0.7585], ["Ni", "1a", 0, 0, 0.7033], ["Ni", "1b", 0, 0.5, 0.5586], ["Ni", "1c", 0.5, 0, 0.2202], ["Pd", "1d", 0.5, 0.5, 0.0544]], "relaxed_in": "r²SCAN", "starting_structure": "a calculated one from the Alexandria database"}, "ground_state": {"method": "r²SCAN", "program": "our DFT code", "energy_above_hull_meV_per_atom": 11, "magnetic_order": "none"}, "run_times": {"this_property": ["Our DFT code, r²SCAN single point with Bader charges (8 atoms, 480 k-points): 81 s on 4 vCPUs (AMD EPYC)."]}}